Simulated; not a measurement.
{"series": "Ru(acac)3* → Ru(acac)2* + acac* (acac is acetylacetonate, C5H7O2) on Ru(0001)", "what_changes": "the layer that covers the face", "about": "These values are gathered from the members' own records, and the series may have further members that aren't given here. A pair of members is compared in the methods that have both. The methods disagree on it if two put it in opposite orders, each by more than any stated margin, and it's otherwise too close to tell if one is within that margin. Signs are counted likewise. A percentage is null where the mean size is within the margin. Agreement between methods doesn't show that they're right.", "quantities": [{"quantity": "the top above the free molecule, in eV", "methods_and_checks": ["Plane-wave PAW DFT. rev-vdW-DF2 made the structures and vibrations, from starts that learned potentials proposed, and r²SCAN+rVV10, optB88-vdW and RPBE are single points on those structures. optB88-vdW is close kin to rev-vdW-DF2, so their agreement shows little. RPBE has no dispersion, so it binds large fragments too weakly, to the slab and to each other. A star marks what is adsorbed. Energies are electronic, with no zero-point energy unless they say so. PET-MAD ran with D3 dispersion. A covered cell keeps its whole layer, and no barrier to getting through that is counted. Against 15 barriers of small molecules on Ru, Rh, Ir and NiAl, derived from measurements (three are those of functionals that match molecular beams, one of them RPBE), the mean absolute error was 0.41 eV (46% of the mean size) in rev-vdW-DF2, 0.50 (55%) in r²SCAN+rVV10, 0.35 (39%) in optB88-vdW and 0.16 (18%) in RPBE. On average rev-vdW-DF2 put the 7 from the gas 0.56 eV (77%) too low, the 5 splittings on the surface 0.29 eV (31%) too low and the 3 recombinations 0.28 eV (22%) too high. In rev-vdW-DF2, 29 differences between them of over 0.2 eV (0.87 on average) were 58% off, and 86% had the right sign. So rev-vdW-DF2 missed our pass mark (0.2 eV and 25%, with differences under 50% off and 85% right in sign). RPBE met it. Trends between faces are barely tested. No measured case had a halogen, a precursor or a large ligand, or was on Mo or a silicide. That check is of clean faces. Among spectators only two values were checked, water's binding among O on Ru and CO's barrier to burning among O on Rh (with 0.44 of a layer, against the measured 0.5), and the mean absolute error was 0.18 eV (20% of the mean size) in rev-vdW-DF2, 0.33 (37%) in r²SCAN+rVV10, 0.18 (21%) in optB88-vdW and 0.27 (30%) in RPBE. These are too few for a pass."], "members": [{"member": "none", "note": "The reactants are still whole on both sides of this saddle, so it only changes how they're bound.", "rev-vdW-DF2": -2.89, "r²SCAN+rVV10": -3.43, "optB88-vdW": -2.86, "RPBE": 1.33}, {"member": "acac*, 1 in the cell, or 0.6 a nm² (acac is acetylacetonate, C5H7O2)", "note": "The reactants are still whole on both sides of this saddle, so it only changes how they're bound. Its own record lists doubts.", "rev-vdW-DF2": -2.05, "r²SCAN+rVV10": -2.54, "optB88-vdW": -2.26, "RPBE": 1.72}, {"member": "acac*, 2 in the cell, or 1.3 a nm² (acac is acetylacetonate, C5H7O2)", "note": "The reactants are still whole on both sides of this saddle, so it only changes how they're bound. Its own record lists doubts.", "rev-vdW-DF2": -1.62, "r²SCAN+rVV10": -2.17, "optB88-vdW": -1.79, "RPBE": 3.0}, {"member": "NH*, 6 in the cell, or 3.8 a nm²", "note": "The reactants are still whole on both sides of this saddle, so it only changes how they're bound. Its own record lists doubts.", "rev-vdW-DF2": -1.7, "r²SCAN+rVV10": -2.16, "optB88-vdW": -1.68, "RPBE": 2.78}, {"member": "H*, 8 in the cell, or 5.0 a nm²", "note": "The reactants are still whole on both sides of this saddle, so it only changes how they're bound. Its own record lists doubts.", "rev-vdW-DF2": -2.72, "r²SCAN+rVV10": -3.23, "optB88-vdW": -2.7, "RPBE": 1.6}, {"member": "O*, 8 in the cell, or 5.0 a nm²", "note": "The reactants are still whole on both sides of this saddle, so it only changes how they're bound. Its own record lists doubts.", "rev-vdW-DF2": -1.58, "r²SCAN+rVV10": -1.98, "optB88-vdW": -1.56, "RPBE": 2.86}, {"member": "NH*, 9 in the cell, or 5.7 a nm²", "note": "Its own record lists doubts.", "rev-vdW-DF2": -1.4, "r²SCAN+rVV10": -1.81, "optB88-vdW": -1.35, "RPBE": 3.49}, {"member": "H*, 12 in the cell, or 7.5 a nm²", "note": "The reactants are still whole on both sides of this saddle, so it only changes how they're bound. Its own record lists doubts.", "rev-vdW-DF2": -2.51, "r²SCAN+rVV10": -3.03, "optB88-vdW": -2.49, "RPBE": 1.77}, {"member": "Al*, 21 in the cell, or 13.2 a nm²", "note": "The reactants are still whole on both sides of this saddle, so it only changes how they're bound. Its own record lists doubts.", "rev-vdW-DF2": -2.23, "r²SCAN+rVV10": -2.48, "optB88-vdW": -2.52, "RPBE": 1.4}, {"member": "Zn*, 25 in the cell, or 15.7 a nm²", "note": "The reactants are still whole on both sides of this saddle, so it only changes how they're bound.", "rev-vdW-DF2": 0.14, "r²SCAN+rVV10": -0.28, "optB88-vdW": -0.17, "RPBE": 2.9}], "agreement": {"margin": 0.05, "all methods but RPBE": {"on_each_member's_sign": {"agree": 9, "disagree": 1}, "on_each_pair's_order": {"agree": 41, "disagree": 2, "too_close_to_tell": 2}}, "all methods": {"on_each_member's_sign": {"agree": 0, "disagree": 10}, "on_each_pair's_order": {"agree": 36, "disagree": 7, "too_close_to_tell": 2}}, "r²SCAN+rVV10 against rev-vdW-DF2": {"on_each_member's_sign": {"agree": 9, "disagree": 1}, "on_each_pair's_order": {"agree": 42, "disagree": 1, "too_close_to_tell": 2}, "mean_difference": -0.455, "mean_absolute_difference_as_percent_of_the_mean_size": 24.2, "mean_absolute_difference_in_changes_between_members_as_percent_of_their_mean_size": 10.5}, "optB88-vdW against rev-vdW-DF2": {"on_each_member's_sign": {"agree": 9, "disagree": 1}, "on_each_pair's_order": {"agree": 42, "disagree": 1, "too_close_to_tell": 2}, "mean_difference": -0.082, "mean_absolute_difference_as_percent_of_the_mean_size": 6.1, "mean_absolute_difference_in_changes_between_members_as_percent_of_their_mean_size": 16.6}, "RPBE against rev-vdW-DF2": {"on_each_member's_sign": {"agree": 1, "disagree": 9}, "on_each_pair's_order": {"agree": 38, "disagree": 4, "too_close_to_tell": 3}, "mean_difference": 4.14, "mean_absolute_difference_as_percent_of_the_mean_size": 219.8, "mean_absolute_difference_in_changes_between_members_as_percent_of_their_mean_size": 70.0}}}]}